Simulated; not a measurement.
{"formula": "Ce3Ga3Ge2O10S3", "space_group": "P-62c", "property": "relaxed structure and ground state", "method": {"name": "PBEsol", "program": "VASP 6.6.1", "in_general": "The crystal is relaxed with density functional theory in VASP, a plane-wave PAW code, using PBEsol, a GGA functional, with spin. DFT starts from a learned potential's guess (PET-MAD or PET-OMat) where that lies near the starting structure, and from the starting structure too where the guess goes far. A few collinear magnetic orders are tried wherever a moment survives, and the relaxation keeps the starting symmetry unless such an order lowers it. All this is at 0 K, for perfectly ordered crystals, without zero-point energy, spin–orbit coupling, a Hubbard U or long-range dispersion forces. VASP gives the energies, forces and stresses, and our own optimiser moves the atoms and the cell, with the stress corrected for the finite cutoff.", "caveats": ["The ground state's runs didn't search the filling of the open d or f shell, so a state of lower energy, perhaps with a gap, may have been missed.", "The starting structure is from Yan et al., Dalton Transactions, 2025, doi:10.1039/d5dt01100k."]}, "notes": ["Ce's 4f electrons are in the valence. Functionals often place such levels poorly, and we haven't tested PBEsol on them."], "caution": "Some of these results are doubtful; see the notes after them.", "structure": {"cell": {"a": 10.063, "c": 7.329}, "sites": [["Ce", "6h", 0.0281, 0.3826, 0.25], ["Ga", "6g", 0.8085, 0, 0], ["Ge", "4f", "1/3", "2/3", 0.0063], ["O", "2c", "1/3", "2/3", 0.25], ["O", "6g", 0.1787, 0, 0], ["O", "12i", 0.1584, 0.5021, 0.538], ["S", "6h", 0.02, 0.6889, 0.25]], "relaxed_in": "PBEsol", "starting_structure": "a measured one, from a paper's table", "before_relaxation": {"space_group": "P-62c", "cell": {"a": 10.099, "c": 7.474}, "sites": [["Ce", "6h", 0.0232, 0.3805, 0.25], ["Ga", "6g", 0.8097, 0, 0], ["Ge", "4f", "1/3", "2/3", 0.0131], ["O", "2c", "1/3", "2/3", 0.25], ["O", "6g", 0.177, 0, 0], ["O", "12i", 0.1599, 0.5038, 0.5337], ["S", "6h", 0.014, 0.6902, 0.25]]}}, "values": {"volume_Å3_per_atom": 15.3, "density_g_per_cm3": 5.33, "formation_energy_eV_per_atom": -2.11, "band_gap_eV": 0.0, "magnetic_order": "ferromagnetic", "net_spin_moment_μB_per_formula_unit": 2.99, "largest_atomic_spin_moment_μB": 0.9}, "notes_on_the_results": {"notes": ["Relaxed Ce₃Ga₃Ge₂O₁₀S₃: space group P-62c, 42 atoms in the primitive cell, 15.30 Å³ per atom, 5.33 g/cm³", "Neighbours: Ce has 7 O at 2.31 to 2.97 Å and 2 S at 3.12 and 3.14 Å [1 more S at 3.85 Å]. Ga has 2 O at 1.87 Å (113° apart) and 2 S at 2.26 Å [GaO₂S₂ tetrahedron, angles 105 to 113°]. Ge has 4 O (3 at 1.74 and 1 at 1.79 Å) [GeO₄, with angles of 101 and 117°]. O1 has 2 Ge at 1.79 Å (180° apart) and 3 Ce at 2.97 Å. O2 has 2 Ga at 1.87 Å (127° apart) and 2 Ce at 2.66 Å. O3 has 1 Ge at 1.74 Å and 2 Ce at 2.31 and 2.46 Å. S has 2 Ga at 2.26 Å (109° apart) and 2 Ce at 3.12 and 3.14 Å. The shortest Ga–Ga distance is 3.34 Å, Ce–Ge 3.47 Å, Ge–Ge 3.57 Å, Ce–Ga 3.59 Å and Ce–Ce 3.70 Å.", "Formation energy: −2.110 eV per atom, from fcc Ce (space group Fm-3m), α-Ga (space group Cmce), Ge (space group Fd-3m), O₂ molecules and orthorhombic S₈ (space group Fddd).", "Magnetism: undecided, since a doubled cell would be over our limit of 80 atoms, and so no order that alternates from cell to cell was tried. The results here are for the lowest order that was found without doubling the cell, which is ferromagnetic, with a net moment of 2.99 μB per formula unit (μ₀M = 0.108 T). There too, the lowest states are too close to rank with confidence. The moments within atomic spheres, whose radii are about 0.4 of each atom's shortest bond and so grow with it, are Ce 0.90 μB.", "This is the lowest state found from five collinear starts. On the structure relaxed from parallel spins, rougher runs with fewer k-points give the states these energies in meV per Ce, by the share of Ce–Ce pairs that are opposed: parallel, 0; none at 3.70 Å and 2/3 at 5.15 Å, +2.9; 2/3 at 3.70 Å and 2/3 at 5.15 Å, +27; all at 3.70 Å and none at 5.15 Å, +37. With the full k-points, and relaxed only where that promised a gain, the best other state lies 3.0 meV per Ce higher. The list leaves out the state without moments, which lies at +202.", "Band gap (PBEsol): none, so it is a metal. Its Fermi level lies about 0.2 eV above a gap of about 3.0 eV, with 6 electrons between them for every 42 atoms. The density of states at the Fermi level, averaged over about 0.1 eV, is 1.15 per eV per atom. Its spin polarisation is 99%, in favour of the majority spin. It isn't a half-metal: the minority spin has a gap of 3.14 eV, but the Fermi level lies 0.06 eV above it."]}, "run_times": {"this_calculation": ["The learned potential PET-MAD, first guess at the structure, which DFT may not use (42 atoms): 15 s on 4 vCPUs (AMD EPYC).", "VASP, PBEsol single point, 8 runs (42 atoms): from 3.9 min (12 k-points, spin-polarised, light settings) to 2.5 h (36 k-points, spin-polarised, light settings) on 32 vCPUs, summing to 7.0 h.", "The learned potential PET-OMat, finite-difference Hessian to precondition DFT's relaxation (42 atoms): 11 s on 4 vCPUs (AMD EPYC).", "VASP, PBEsol relaxation (42 atoms, 36 k-points, spin-polarised, 4 steps): 38 min on 32 vCPUs (Intel Xeon).", "VASP, PBEsol single point with band energies (42 atoms, 96 k-points, bands at 54 k-points, spin-polarised): 35 min on 32 vCPUs (AMD EPYC).", "Together these used 261 vCPU-hours."]}}